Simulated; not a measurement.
{"material": "Im-3m W(111) on R-3m As(0001)", "family": "joints between two conductors", "design": {"substrate": "As", "film": "W", "fit": 1}, "method": "One abrupt interface between two stoichiometric slabs in vacuum, at 0 K, with the film strained to the substrate. Indices are on the axes of each space group's standard setting. Each crystal was relaxed beforehand in r²SCAN+rVV10 in VASP. The learned potential PET-MAD ranked its faces and endings, and with D3 chose the arrangement, and but for magnetic metals and some other magnets set the film's thinning and inner displacements and each slab's far face, which DFT holds as they are. r²SCAN+rVV10 in our DFT code (PAW, 480 eV, dipole correction) relaxed up to 6 Å on each side of the interface, and the same atoms of each slab alone, for up to three pairs of endings. The values are those of the pair with the highest work of separation less the cost of its two cuts, which is the potential's less what the bare slabs gain in DFT.", "check_against_measurements": {"summary": "The works were compared with published values for 30 pairs. The 6 pairs of solid elements, whose values rest on estimated surface energies, were 0.27 J/m² off (root mean square), but the 24 of a metal on a carbide, nitride or boride, mostly measured as liquid drops and then raised by 28% (the median by which the solid metals' calculated surface energies exceed their liquids' measured surface tensions), were 1.3 J/m² too high on average, and their differences hardly beat predicting none (1.15 against 1.26 J/m²). The work functions of 41 faces, nearly all of elements, were 0.31 eV off, and 0.11 eV too low on average. Works between other compounds, and the distance, are unchecked. About a fifth of the library was added after this comparison: most of its magnets, ordered alloys and semimetals, every crystal of over 24 atoms, and those with Pr, Nd or a noble gas.", "properties": {"work of separation": {"bar": "missed, with an error in a change of 1.18 J/m², against a bar of 0.45 and 1.44 for predicting no change", "least_change_taken_as_resolved": "1.45 J/m²"}, "contact potential": {"bar": "missed, with an error in a change of 0.41 eV, against a bar of 0.30 and 0.82 for predicting no change", "least_change_taken_as_resolved": "0.45 eV"}}}, "warnings": ["Nothing tests how far the two crystals would react in time, or whether this interface could be grown. Other faces, endings or oxygen contents can give very different values."], "caution": "Some of these results are doubtful; see the notes after them.", "substrate": {"formula": "As", "space_group": "R-3m", "lattice_lengths_A": [3.765, 3.765, 10.711], "face": "(0001)", "cells_in_the_ending": 1, "outer_planes_before_relaxing": "As, As at 1.3 Å", "bare_work_function_eV": 4.43}, "film": {"formula": "W", "space_group": "Im-3m", "lattice_lengths_A": [3.159, 3.159, 3.159], "face": "(111)", "cells_in_the_ending": 1, "outer_planes_before_relaxing": "W, W at 0.9 Å, W at 1.8 Å, W at 2.7 Å", "note": "The lattice lengths are the unstrained crystal's, and the bare levels the strained film's.", "bare_work_function_eV": 4.31}, "fit": "3 cells of W(111) on 4 of As(0001), with [11-2] along [1-210], in 49.1 Å² and 71 atoms; the film is strained by −2.7% and −2.7% in the plane and +2.5% along its normal", "values": {"work_of_separation_J_per_m2": 2.81, "shortest_distance_across_A": 2.56, "contact_potential_eV": -0.12}, "standard_errors": {}, "definitions": {"work_of_separation_J_per_m2": "The energy to part the interface into two relaxed slabs, with the film still strained.", "shortest_distance_across_A": "The shortest distance between an atom of the substrate and one of the film.", "contact_potential_eV": "The film's work function less the substrate's, on the bare faces that join."}, "search": ["the learned potential PET-MAD, with D3's dispersion, relaxed 32 placings, and has a work of separation of 3.01 J/m² for this one", "As ends, before relaxing and in one cell of its face, in As, As at 1.3 Å"], "other_endings": [], "bonding": "shortest distance across 2.56 Å (W–As, the film's atom first); contacts within 1.17 times their covalent radii and 0.7 Å of both atoms' shortest: W–As 38.7 per nm² at 2.56–3.04 Å", "structure": {"cell_A": [[7.531, 0.0, 0.0], [-3.765, 6.522, 0.0], [0.0, 0.0, 38.4]], "symbols": "As As As As As As As As As As As As As As As As As As As As As As As As As As As As As As As As W W W W W W W W W W W W W W W W W W W W W W W W W W W W W W W W W W W W W W W", "substrate_atoms": 32, "positions_from_the_learned_potential_A": [[3.77, 0.0, 6.84], [1.89, 1.09, 8.14], [0.0, 2.17, 10.44], [3.77, 0.0, 11.72], [1.88, 1.09, 14.01], [-0.01, 2.14, 15.29], [3.93, 0.22, 17.33], [2.09, 0.31, 19.07], [1.89, 3.26, 6.84], [0.0, 4.35, 8.14], [-1.88, 5.44, 10.44], [1.88, 3.26, 11.72], [-0.0, 4.35, 14.01], [-1.86, 5.44, 15.31], [1.54, 3.07, 18.15], [1.02, 5.23, 19.13], [0.0, 0.0, 6.84], [5.65, 1.09, 8.14], [3.77, 2.17, 10.44], [7.53, 0.0, 11.72], [5.65, 1.09, 14.01], [3.76, 2.18, 15.3], [3.66, 6.45, 18.12], [5.05, 1.76, 19.03], [-1.88, 3.26, 6.84], [3.77, 4.35, 8.14], [1.88, 5.44, 10.44], [5.65, 3.26, 11.72], [3.77, 4.35, 14.01], [1.86, 5.43, 15.31], [-1.01, 3.5, 18.14], [4.02, 4.52, 19.84], [6.48, 0.22, 31.56], [3.97, 0.22, 30.79], [1.46, 4.57, 29.95], [2.72, 2.4, 28.99], [3.97, 0.22, 28.05], [1.46, 4.57, 27.11], [6.48, 0.22, 26.18], [3.97, 0.22, 25.24], [1.46, 4.56, 24.32], [6.48, 0.23, 23.39], [3.97, 0.22, 22.45], [1.48, 4.57, 21.57], [6.47, 0.22, 20.57], [2.72, 2.4, 31.56], [0.21, 2.4, 30.79], [1.46, 0.22, 29.95], [-1.05, 4.57, 28.99], [0.21, 2.4, 28.05], [1.46, 0.22, 27.11], [2.72, 2.4, 26.18], [0.21, 2.4, 25.24], [1.46, 0.23, 24.32], [2.71, 2.39, 23.36], [0.2, 2.39, 22.41], [1.46, 0.22, 21.57], [2.7, 2.41, 20.51], [-1.05, 4.57, 31.56], [3.97, 4.57, 30.79], [5.23, 2.4, 29.95], [6.48, 0.22, 28.99], [3.97, 4.57, 28.05], [5.23, 2.4, 27.11], [-1.05, 4.57, 26.18], [3.97, 4.57, 25.25], [5.23, 2.4, 24.32], [-1.04, 4.56, 23.38], [3.98, 4.57, 22.51], [5.22, 2.38, 21.57], [-1.06, 4.58, 20.57]], "relaxed_positions_A": [[3.77, 0.0, 6.84], [1.89, 1.09, 8.14], [0.0, 2.17, 10.44], [3.77, 0.0, 11.72], [1.88, 1.09, 14.01], [-0.0, 2.17, 15.31], [3.94, 0.2, 17.43], [2.1, 0.25, 19.08], [1.89, 3.26, 6.84], [0.0, 4.35, 8.14], [-1.88, 5.44, 10.44], [1.88, 3.26, 11.72], [0.0, 4.35, 14.01], [-1.88, 5.43, 15.31], [1.53, 2.96, 18.12], [1.07, 5.14, 19.1], [0.0, 0.0, 6.84], [5.65, 1.09, 8.14], [3.77, 2.17, 10.44], [7.53, 0.0, 11.72], [5.65, 1.09, 14.01], [3.76, 2.19, 15.3], [3.62, 6.53, 18.16], [5.03, 1.8, 19.03], [-1.88, 3.26, 6.84], [3.77, 4.35, 8.14], [1.88, 5.44, 10.44], [5.65, 3.26, 11.72], [3.77, 4.35, 14.01], [1.88, 5.42, 15.3], [-1.0, 3.51, 18.14], [4.0, 4.5, 19.89], [6.47, 0.21, 31.6], [3.96, 0.21, 30.84], [1.45, 4.55, 29.99], [2.7, 2.38, 29.03], [3.96, 0.21, 28.09], [1.44, 4.56, 27.15], [6.46, 0.21, 26.22], [3.95, 0.21, 25.26], [1.44, 4.55, 24.35], [6.46, 0.22, 23.4], [3.95, 0.21, 22.49], [1.46, 4.55, 21.57], [6.45, 0.21, 20.62], [2.7, 2.38, 31.6], [0.19, 2.38, 30.84], [1.45, 0.21, 29.99], [-1.06, 4.56, 29.03], [0.19, 2.38, 28.09], [1.44, 0.21, 27.15], [2.7, 2.38, 26.22], [0.19, 2.38, 25.27], [1.44, 0.21, 24.35], [2.69, 2.37, 23.38], [0.18, 2.38, 22.43], [1.43, 0.21, 21.57], [2.67, 2.38, 20.54], [-1.07, 4.56, 31.6], [3.96, 4.56, 30.84], [5.21, 2.38, 29.99], [6.47, 0.21, 29.03], [3.96, 4.56, 28.09], [5.21, 2.38, 27.15], [-1.07, 4.56, 26.22], [3.95, 4.55, 25.28], [5.21, 2.38, 24.35], [-1.05, 4.55, 23.4], [3.96, 4.55, 22.54], [5.2, 2.38, 21.56], [-1.05, 4.57, 20.6]], "largest_force_eV_per_A": 0.041}, "notes_on_the_results": {"warnings": ["As has few states at its Fermi level, which its faces, strain or doping can therefore move, and it's calculated without spin–orbit coupling.", "The joined cell has rearranged, moving an atom of As in As by 1.4 Å, and another search could end elsewhere."]}, "run_times": ["structure search with the learned potential PET-MAD and D3 (71 atoms): 143 s on 16 vCPUs (AMD EPYC).", "r²SCAN+rVV10 relaxation of a slab in our DFT code, 3 runs (32 to 71 atoms): 36 to 430 s each on 16 vCPUs (AMD EPYC).", "r²SCAN+rVV10 single point of a slab in our DFT code (71 atoms): 390 s on 60 vCPUs (AMD EPYC).", "r²SCAN+rVV10 single point of a slab in our DFT code, 2 runs (32 to 39 atoms): 79 to 127 s each on 16 vCPUs (AMD EPYC)."]}